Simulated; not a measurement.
{"formula": "K2MnP2S6", "space_group": "P2_1/c", "property": "band gap and magnetic moments under pressure", "method": {"name": "r²SCAN+rVV10, from cells of slightly less and more volume with the shape and atoms relaxed, at 0 K", "program": "dft", "known_error": "In our tests of r²SCAN on nine mostly stiff crystals without moments, the gap's dE/d ln V was on average 1.0 eV from the measured one and its dE/dP 7 meV per GPa, though a soft crystal's error per GPa can be many times that, and those tests say nothing of a magnet's slopes."}, "notes": ["The remaining notes are on the crystal's structure and ground state.", "Without a U, the gap in r²SCAN+rVV10 of a compound with moments on an open d shell can be several times too narrow.", "r²SCAN+rVV10 can choose the wrong magnetic order, or give one to a crystal that really has none."], "values": {"gap_slope_with_pressure_meV_per_GPa": -122, "gap_slope_with_log_volume_eV": 2.44, "least_direct_gap_slope_with_log_volume_eV": 2.2, "log_moment_slope_with_log_volume": 0.02, "hydrostatic_bulk_modulus_GPa": 19.9}, "structure": {"cell": {"a": 6.158, "b": 12.076, "c": 8.488, "beta": 122.85}, "sites": [["K", "4e", 0.309, 0.1869, 0.5302], ["Mn", "2a", 0, 0, 0], ["P", "4e", 0.3476, 0.5364, 0.3634], ["S", "4e", 0.0645, 0.0791, 0.7427], ["S", "4e", 0.2145, 0.6701, 0.4305], ["S", "4e", 0.459, 0.0656, 0.263]], "relaxed_in": "r²SCAN+rVV10", "starting_structure": "a calculated one from the Materials Project"}, "ground_state": {"method": "r²SCAN+rVV10", "program": "dft", "energy_above_hull_meV_per_atom": 0, "band_gap_eV": 2.23, "magnetic_order": "antiferromagnetic"}, "notes_on_the_results": {"notes": ["With 2% less and more volume (steps of 0.02 in ln V), and the shape and atoms relaxed, in the same magnetic order, the pressure changes by +0.43 and −0.37 GPa, which is a bulk modulus of 19.9 GPa. Each 1% of volume changes a by 0.12%, b by 0.32% and c by 0.38%, and the angles too.", "The r²SCAN+rVV10 gap changes by −49 meV when squeezed and by +49 meV when stretched, so dE/d ln V is 2.44 eV and dE/dP is −122.5 meV per GPa.", "The least direct gap changes by −44 meV when squeezed and by +44 meV when stretched, so its dE/d ln V is 2.20 eV and its dE/dP is −110.5 meV per GPa.", "The integral of the spin density's size, which is 0.45 μB per atom, changes by −0.05% when squeezed and by +0.04% when stretched, so d ln m/d ln V is 0.02."]}, "run_times": {"this_property": ["r²SCAN+rVV10 relaxation in a fixed cell, 9 runs (44 atoms, 45 k-points, spin-polarised): from 58 s (3 steps) to 2.4 min (7 steps) on 16 vCPUs (AMD EPYC), summing to 15 min.", "r²SCAN+rVV10 single point with band energies, 3 runs (44 atoms, 45 k-points, bands at 30 k-points, spin-polarised): 64 to 71 s each on 16 vCPUs (AMD EPYC), summing to 3.4 min.", "Together these used 4.8 vCPU-hours."]}}